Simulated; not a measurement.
{"formula": "C10H10N4O2S2", "space_group": "P-1", "property": "relaxed structure and formation energy", "method": {"name": "r²SCAN+rVV10", "program": "dft", "known_error": "On molecular and organic crystals with hydrogen in our tests, none with a Hubbard U, it put 14 formation energies 0.1 eV per atom below their measured enthalpies, and made volumes 5% too small, on average. Its competing phases and elements may have used any of our builds. Put on one zero, their energies agreed within 0.13 meV per atom in nine of ten, but about one magnetic run in fifty ended in another state."}, "notes": ["The hull is built from a list of measured and predicted phases of these elements, in the same method. Most of those were relaxed by a learned potential and then loosely by DFT, which in a few left the potential's cell as it was.", "The formation energy leaves out zero-point energy, which matters with so much hydrogen.", "The cohesive energy is relative to free atoms, and not to free molecules.", "An organic compound can lie far above the hull and still keep, since its bonds change only over high barriers.", "The groups are judged by their atoms' distances, and leave out bonds to metals.", "A label such as C1 counts that element's sites, in the structure's order.", "The formation energy is relative to graphite, H₂ molecules, O₂ molecules, N₂ molecules and orthorhombic S₈.", "Our list of phases has no other structure of this formula, so none was compared.", "In a crystal of molecules, the gap in r²SCAN+rVV10 was typically 35 to 45% narrower than by G₀W₀ in our tests."], "values": {"formation_energy_eV_per_atom": -0.091, "energy_above_hull_meV_per_atom": 277, "cohesive_energy_eV_per_atom": 4.79, "band_gap_eV": 3.06, "gap_is_direct": false, "least_direct_gap_eV": 3.13, "density_g_per_cm3": 1.59, "volume_Å3_per_atom": 10.52, "magnetic_order": "none", "covalent_groups_of_non_metals_per_formula_unit": {"C10H10N4O2S2": 1}, "dimensions_of_bonding": 0, "is_polar": false, "nearest_neighbours_Å": {"H–O": 0.99, "C–H": 1.08, "C–O": 1.21, "N–N": 1.28, "C–N": 1.33, "C–C": 1.38, "C–S": 1.72}, "neighbours": {"C1": "2 N at 1.33 and 1.35 Å (108° apart) and 1 S at 1.72 Å", "C2": "2 C at 1.38 and 1.40 Å and 1 N at 1.43 Å", "C3, C5, C7 and C8": "1 H at 1.08 Å and 2 C at 1.38 to 1.40 Å (C–C–C 119 to 121°)", "C4": "2 C at 1.40 Å (117° apart) and 1 S at 1.75 Å", "C6": "3 H at 1.09 Å and 1 S at 1.80 Å", "C9": "2 O at 1.21 and 1.33 Å (124° apart) and 1 C at 1.51 Å", "C10": "2 H at 1.09 Å (109° apart), 1 C at 1.51 Å and 1 S at 1.81 Å (C–C–S 113°)", "H1, H3, H4, H5, H6, H7, H8, H9 and H10": "1 C at 1.08 to 1.09 Å", "H2": "1 O at 0.99 Å, facing 1 N at 1.83 Å (O–H···N 164°)", "O1": "1 H at 0.99 Å and 1 C at 1.33 Å", "O2": "1 C at 1.21 Å", "N1": "1 C at 1.33 Å and 1 N at 1.36 Å (C–N–N 106°)", "N2": "2 C at 1.35 and 1.43 Å and 1 N at 1.36 Å", "N3 and N4": "2 N at 1.28 to 1.36 Å (107 to 112° apart)", "S1 and S2": "2 C at 1.72 to 1.81 Å (98 to 103° apart)"}, "lowest_mixture_of_other_formulas": [{"formula": "NH4CH2O2N", "space_group": "Ibam", "share_of_atoms": 0.393, "formation_energy_eV_per_atom": -0.731, "structure_is_from": "the Materials Project"}, {"formula": "C", "share_of_atoms": 0.307}, {"formula": "(NH4)2S5", "space_group": "P2_1/c", "share_of_atoms": 0.214, "formation_energy_eV_per_atom": -0.3, "structure_is_from": "the Materials Project"}, {"formula": "C3H6N6", "space_group": "P2_1/c", "share_of_atoms": 0.071, "formation_energy_eV_per_atom": -0.23}, {"formula": "N2", "space_group": "P4_2/mnm", "share_of_atoms": 0.014, "formation_energy_eV_per_atom": -0.047, "structure_is_from": "the Materials Project"}], "energy_above_that_mixture_meV_per_atom": 277}, "structure": {"cell": {"a": 6.908, "b": 8.23, "c": 10.885, "alpha": 74.77, "beta": 80.57, "gamma": 86.23}, "sites": [["C", "2i", 0.1366, 0.1625, 0.3547], ["C", "2i", 0.1568, 0.0129, 0.1762], ["C", "2i", 0.1731, 0.8389, 0.2043], ["C", "2i", 0.2105, 0.1163, 0.0516], ["C", "2i", 0.2447, 0.7622, 0.1061], ["C", "2i", 0.2479, 0.4155, 0.8597], ["C", "2i", 0.2777, 0.0364, 0.9537], ["C", "2i", 0.2936, 0.8618, 0.9812], ["C", "2i", 0.2927, 0.431, 0.4809], ["C", "2i", 0.363, 0.2496, 0.5028], ["H", "2i", 0.1295, 0.7655, 0.3022], ["H", "2i", 0.1098, 0.5728, 0.5579], ["H", "2i", 0.1461, 0.3697, 0.8106], ["H", "2i", 0.2599, 0.6262, 0.1271], ["H", "2i", 0.2292, 0.5517, 0.8427], ["H", "2i", 0.2718, 0.1668, 0.5828], ["H", "2i", 0.3193, 0.1099, 0.8556], ["H", "2i", 0.3468, 0.8035, 0.9033], ["H", "2i", 0.399, 0.3852, 0.8241], ["H", "2i", 0.5138, 0.242, 0.5226], ["O", "2i", 0.1553, 0.4533, 0.5761], ["O", "2i", 0.3559, 0.543, 0.3889], ["N", "2i", 0.0148, 0.7809, 0.5739], ["N", "2i", 0.064, 0.0885, 0.2755], ["N", "2i", 0.1351, 0.9005, 0.7003], ["N", "2i", 0.1782, 0.8238, 0.611], ["S", "2i", 0.1876, 0.3345, 0.0309], ["S", "2i", 0.3834, 0.1721, 0.3604]], "relaxed_in": "r²SCAN+rVV10", "before_relaxation": {"source": "a measured one from the Crystallography Open Database", "space_group": "P-1", "cell": {"a": 7.15, "b": 8.377, "c": 11.089, "alpha": 74.75, "beta": 79.31, "gamma": 86.29}, "sites": [["C", "2i", 0.1343, 0.1648, 0.3504], ["C", "2i", 0.1517, 0.0197, 0.1741], ["C", "2i", 0.1659, 0.8497, 0.2021], ["C", "2i", 0.2075, 0.12, 0.0524], ["C", "2i", 0.2379, 0.7752, 0.1056], ["C", "2i", 0.2573, 0.4176, 0.865], ["C", "2i", 0.2765, 0.0414, 0.9562], ["C", "2i", 0.2901, 0.8723, 0.9835], ["C", "2i", 0.2921, 0.4253, 0.4718], ["C", "2i", 0.3602, 0.2482, 0.4904], ["H", "2i", 0.1277, 0.7862, 0.2847], ["H", "2i", 0.133, 0.539, 0.572], ["H", "2i", 0.1726, 0.3815, 0.82], ["H", "2i", 0.2511, 0.6606, 0.1226], ["H", "2i", 0.2544, 0.5363, 0.8456], ["H", "2i", 0.2739, 0.1793, 0.5597], ["H", "2i", 0.3134, 0.104, 0.8733], ["H", "2i", 0.3355, 0.8218, 0.9183], ["H", "2i", 0.3844, 0.3796, 0.8396], ["H", "2i", 0.4847, 0.2385, 0.5148], ["O", "2i", 0.1737, 0.4475, 0.5733], ["O", "2i", 0.3419, 0.5338, 0.3815], ["N", "2i", 0.0089, 0.7791, 0.5763], ["N", "2i", 0.0616, 0.0953, 0.2736], ["N", "2i", 0.1313, 0.8917, 0.7004], ["N", "2i", 0.1701, 0.8173, 0.6112], ["S", "2i", 0.1841, 0.3353, 0.031], ["S", "2i", 0.3757, 0.1717, 0.3518]]}}, "measured": ["Measured at 290 K: a = 7.150 Å, b = 8.377 Å, c = 11.089 Å, α = 74.75°, β = 79.31° and γ = 86.29° (Mafud et al., Acta Crystallographica E, 2013; COD 2238028). The relaxed volume is 6.5% smaller. In the measured cell, the relaxed fractional coordinates put every atom but H within 0.18 Å of its measured place, and every H within 0.34 Å. A measured place of H is often rough, above all where it was found with X-rays, which hardly see H and put it too near the atom that it is bonded to."], "notes_on_the_results": {"notes": ["DFT reaches this structure both by itself and after a learned potential has taken the relaxation's first steps. No distortion of lower symmetry was looked for, except any that an order of spins or orbitals brings, so the crystal may be unstable against one.", "Its volume ends 6% smaller than in the measured structure from which it began. The calculation leaves out thermal and zero-point expansion.", "The strongest bonds, judged by their lengths, form separate C₁₀H₁₀O₂N₄S₂ groups, and the shortest contact between those is H–N at 1.83 Å. Between atoms other than H it is O–N at 2.80 Å.", "No moments survive from a start with parallel spins.", "The band gap is indirect, from the zone-boundary point k = (0, 0, 0.5) to the zone-boundary point k = (0, 0.5, 0.5). The least direct gap lies at the zone-boundary point k = (0, 0, 0.5). Here k is in the reciprocal axes of the conventional cell."]}, "run_times": {"relaxation_and_ground_state": ["The learned potential PET-MAD, first guess at the structure, which DFT may not use (56 atoms): 37 s on 4 vCPUs (AMD EPYC).", "r²SCAN+rVV10 single point, 2 runs (56 atoms, 18 k-points, spin-polarised): 14 to 16 s each on 16 vCPUs (AMD EPYC).", "r²SCAN+rVV10 relaxation, 4 runs (56 atoms): from 21 s (72 k-points, 2 steps) to 39 s (18 k-points, 15 steps) on 16 vCPUs (AMD EPYC), summing to 1.9 min.", "r²SCAN+rVV10 single point with band energies, 3 runs (56 atoms, 18 k-points): from 10 s (bands at 15 k-points) to 34 s (bands at 111 k-points) on 16 vCPUs (AMD EPYC), summing to 66 s.", "Together these used 58 vCPU-minutes."]}}